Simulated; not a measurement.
{"formula": "GdMo16O44", "space_group": "P1", "property": "relaxed structure and formation energy", "method": {"name": "r²SCAN+U (U = 2.7 eV on Mo)", "program": "dft", "known_error": "On oxides and halides with a U in our tests, it missed measured formation enthalpies by 0.03 eV per atom and volumes by 1% on average. Its competing phases and elements may have used any of our builds. Put on one zero, their energies agreed within 0.13 meV per atom in nine of ten, but about one magnetic run in fifty ended in another state."}, "notes": ["DFT took every step of the relaxation. No distortion of lower symmetry was looked for, except any that an order of spins or orbitals brings, so the crystal may be unstable against one.", "The hull is built from a list of measured and predicted phases of these elements, in the same method. Most of those were relaxed by a learned potential and then loosely by DFT, which in a few left the potential's cell as it was.", "The energies of the metals with a U, and of O₂, F₂ and Cl₂, each have a shift that is fitted to measured formation enthalpies.", "A label such as Mo1 counts that element's sites, in the structure's order.", "The formation energy is relative to ferromagnetic hcp Gd, Mo's fitted energy and O₂'s fitted energy.", "Our list of phases has no other structure of this formula, so none was compared.", "The gap in r²SCAN+U may be too narrow, but a U on Mo or W can also open a gap in a crystal that is really a metal.", "r²SCAN+U can choose the wrong magnetic order, or give one to a crystal that really has none.", "With a U, an order of the d orbitals can distort a crystal far more than it really does."], "caution": "Some of these results are doubtful; see the notes after them.", "values": {"formation_energy_eV_per_atom": -2.039, "energy_above_hull_meV_per_atom": 2, "band_gap_eV": 0.68, "gap_is_direct": false, "least_direct_gap_eV": 0.75, "density_g_per_cm3": 4.17, "volume_Å3_per_atom": 15.66, "magnetic_order": "ferrimagnetic", "kind_of_order_is_decided_in_this_method": true, "net_moment_μB_per_formula_unit": 8.0, "dimensions_of_bonding": 3, "is_polar": true, "nearest_neighbours_Å": {"Mo–O": 1.74, "Gd–O": 2.33}, "neighbours": {"Gd": "8 O at 2.33 to 2.50 Å [GdO₈ cube]", "Mo1 and Mo5": "6 O at 1.76 to 2.13 Å [MoO₆ octahedron, uneven bonds, angles 81 to 100°]", "Mo2 and Mo15": "6 O (3 at 1.76 to 1.79 and 3 at 2.08 to 2.17 Å) [MoO₆ octahedron, uneven bonds, angles 80 to 100°]", "Mo3 and Mo16": "6 O at 1.88 to 2.11 Å [MoO₆ octahedron, uneven bonds, angles 83 to 97°]", "Mo4, Mo6, Mo7, Mo8, Mo9, Mo10, Mo12 and Mo13": "4 O at 1.74 to 1.79 Å [MoO₄ tetrahedron]", "Mo11": "6 O (1 at 2.00, 2 at 2.01 and 3 at 2.07 Å) [MoO₆ octahedron]", "Mo14": "6 O at 1.76 to 2.10 Å [MoO₆ octahedron, uneven bonds, angles 81 to 99°]", "O1, O2, O8, O9, O13, O15 and O37": "2 Mo at 1.78 to 1.99 Å (169 to 176° apart)", "O3, O4, O5, O12, O33, O40, O41 and O42": "1 Mo at 1.74 to 1.75 Å and 1 Gd at 2.33 to 2.50 Å", "O6, O7, O10, O11, O14, O16, O17, O18, O21, O22, O23, O24, O26, O27, O28, O29, O32, O34, O35 and O38": "2 Mo (1 at 1.77 to 1.79 and 1 at 2.04 to 2.17 Å) (142 to 165° apart)", "O19 and O39": "2 Mo (1 at 1.77 to 1.78 and 1 at 2.07 Å) (138 to 139° apart)", "O20, O25, O30, O31, O36, O43 and O44": "2 Mo (1 at 1.76 to 1.78 and 1 at 2.00 to 2.13 Å) (168 to 174° apart)"}, "shortest_distances_of_other_pairs_Å": {"Mo–Mo": 3.59, "Gd–Mo": 3.77}, "lowest_mixture_of_other_formulas": [{"formula": "Mo9O26", "space_group": "P2/c", "share_of_atoms": 0.645, "formation_energy_eV_per_atom": -1.916, "structure_is_from": "the Materials Project"}, {"formula": "MoO2", "space_group": "P4_2/mnm", "share_of_atoms": 0.215, "formation_energy_eV_per_atom": -2.052, "structure_is_from": "the Materials Project"}, {"formula": "Gd2Mo3O12", "space_group": "C2/c", "share_of_atoms": 0.139, "formation_energy_eV_per_atom": -2.605, "structure_is_from": "the Materials Project"}], "energy_above_that_mixture_meV_per_atom": 2}, "structure": {"cell": {"a": 10.869, "b": 10.948, "c": 11.119, "alpha": 90.39, "beta": 118.63, "gamma": 119.74}, "sites": [["Gd", "1a", 0, 0, 0], ["Mo", "1a", 0.19, 0.3315, 0.6195], ["Mo", "1a", 0.2328, 0.5767, 0.387], ["Mo", "1a", 0.2477, 0.6239, 0.859], ["Mo", "1a", 0.2663, 0.8304, 0.1475], ["Mo", "1a", 0.2776, 0.8632, 0.6227], ["Mo", "1a", 0.2928, 0.129, 0.8618], ["Mo", "1a", 0.3003, 0.1479, 0.4406], ["Mo", "1a", 0.3133, 0.4376, 0.1442], ["Mo", "1a", 0.6854, 0.5577, 0.8537], ["Mo", "1a", 0.7017, 0.8483, 0.5596], ["Mo", "1a", 0.7131, 0.1258, 0.3746], ["Mo", "1a", 0.7131, 0.8744, 0.1362], ["Mo", "1a", 0.7319, 0.1666, 0.8489], ["Mo", "1a", 0.7588, 0.3736, 0.1448], ["Mo", "1a", 0.7712, 0.4246, 0.6111], ["Mo", "1a", 0.8056, 0.6671, 0.3724], ["O", "1a", 0.009, 0.4829, 0.2572], ["O", "1a", 0.0445, 0.7771, 0.498], ["O", "1a", 0.086, 0.8316, 0.0824], ["O", "1a", 0.1709, 0.086, 0.2523], ["O", "1a", 0.1766, 0.007, 0.9235], ["O", "1a", 0.1868, 0.2091, 0.7566], ["O", "1a", 0.2027, 0.1879, 0.5095], ["O", "1a", 0.2263, 0.4589, 0.497], ["O", "1a", 0.2258, 0.4776, 0.7425], ["O", "1a", 0.2297, 0.4977, 0.9966], ["O", "1a", 0.2414, 0.4468, 0.2562], ["O", "1a", 0.2459, 0.2556, 0.0799], ["O", "1a", 0.2634, 0.7197, 0.4985], ["O", "1a", 0.2672, 0.765, 0.0021], ["O", "1a", 0.2709, 0.7537, 0.7485], ["O", "1a", 0.2735, 0.7131, 0.2566], ["O", "1a", 0.3097, 0.0293, 0.7517], ["O", "1a", 0.3223, 0.0064, 0.5012], ["O", "1a", 0.4511, 0.0148, 0.2515], ["O", "1a", 0.4591, 0.4364, 0.7483], ["O", "1a", 0.4956, 0.6877, 0.4962], ["O", "1a", 0.502, 0.2709, 0.009], ["O", "1a", 0.5023, 0.3103, 0.5013], ["O", "1a", 0.5071, 0.7298, 0.9906], ["O", "1a", 0.5385, 0.5593, 0.2453], ["O", "1a", 0.5429, 0.9842, 0.743], ["O", "1a", 0.6852, 0.9938, 0.5049], ["O", "1a", 0.6881, 0.9674, 0.2446], ["O", "1a", 0.7246, 0.2861, 0.7438], ["O", "1a", 0.7358, 0.2503, 0.2462], ["O", "1a", 0.7359, 0.2776, 0.5015], ["O", "1a", 0.7389, 0.2331, 0.9996], ["O", "1a", 0.7524, 0.7387, 0.9195], ["O", "1a", 0.7589, 0.5533, 0.7426], ["O", "1a", 0.7668, 0.4933, 0.9993], ["O", "1a", 0.7737, 0.5392, 0.5012], ["O", "1a", 0.7779, 0.521, 0.2515], ["O", "1a", 0.7964, 0.8094, 0.4871], ["O", "1a", 0.8252, 0.8007, 0.2426], ["O", "1a", 0.8281, 0.9979, 0.0728], ["O", "1a", 0.8313, 0.9052, 0.7473], ["O", "1a", 0.9092, 0.1619, 0.9057], ["O", "1a", 0.9669, 0.2264, 0.5003], ["O", "1a", 0.9909, 0.5164, 0.741]], "relaxed_in": "r²SCAN+U (U = 2.7 eV on Mo)", "before_relaxation": {"source": "a calculated one from the Open Quantum Materials Database", "space_group": "R-3", "cell": {"a": 10.722, "c": 27.529}, "sites": [["Gd", "3a", 0, 0, 0], ["Mo", "6c", 0, 0, 0.1462], ["Mo", "6c", 0, 0, 0.382], ["Mo", "18f", 0.014, 0.4592, 0.1272], ["Mo", "18f", 0.0489, 0.55, 0.3805], ["O", "6c", 0, 0, 0.0824], ["O", "18f", 0.005, 0.8444, 0.167], ["O", "18f", 0.0066, 0.3943, 0.4169], ["O", "18f", 0.0144, 0.2222, 0.9738], ["O", "18f", 0.0409, 0.2247, 0.2495], ["O", "18f", 0.0492, 0.7783, 0.5005], ["O", "18f", 0.0598, 0.1646, 0.4193], ["O", "18f", 0.0659, 0.1706, 0.6644]]}}, "notes_on_the_results": {"notes": ["The crystal's relaxation began in space group R-3 with 61 atoms in the primitive cell, and didn't keep that symmetry.", "Through its 8 O, Gd shares corners with 8 Mo. Through its 4 to 6 O, each Mo shares corners with 0 to 1 Gd and 3 to 6 Mo (Mo–O–Mo 138 to 176°).", "Started from a learned potential's guess instead, DFT ends with 4 of the 61 atoms over 0.15 Å from the places that are given, by up to 0.19 Å for O. That is 30 meV higher for all 61 atoms together, though on another k-mesh.", "Against the structure on which the magnetic orders were first compared, the lowest one's relaxation shifts atoms by up to 0.10 Å.", "Occupations of the d shells' natural orbitals, out of 1 for each spin, with U = 2.7 eV on Mo: Mo10, 0.41 × 2, 0.39, 0.38, 0.37 in both spins; Mo7, 0.41, 0.40, 0.39, 0.38 × 2 in both spins; Mo3, majority 0.90, 0.89, 0.45, 0.34, 0.31 and minority 0.31, 0.29, 0.25, 0.16, 0.15; Mo14, majority 0.90, 0.45, 0.40, 0.38, 0.34 and minority 0.36, 0.34, 0.33, 0.25, 0.22. Other sites are left out.", "The electrons with a U may settle in several states, and this is the lowest that a search found in this cell. The orbitals with a U have less symmetry than the starting structure, and the atoms were free to follow.", "The band gap runs from the top of the valence bands at the zone-boundary point k = (−0.5, 0.5, 0.5) in the majority spin to the bottom of the conduction bands at the zone-boundary point k = (0.5, 0, −0.5) in the other. The least direct gap within one spin lies at the zone-boundary point k = (−0.5, 0.5, 0.5). Here k is in the reciprocal axes of the conventional cell."]}, "run_times": {"relaxation_and_ground_state": ["The learned potential PET-OMat, first guess at the structure, which DFT may not use (61 atoms): 21 s on 4 vCPUs (Intel Xeon).", "r²SCAN+U single point, 30 runs (61 atoms, spin-polarised): from 44 s (2×2×2 k-mesh) to 8.3 min (24 k-points, light settings) on 4 vCPUs, summing to 88 min.", "r²SCAN+U single point, 35 runs (spin-polarised): from 4 s (61 atoms, 2×2×2 k-mesh) to 29 s (61 atoms, 128 k-points) on one H100 GPU, summing to 4.2 min.", "r²SCAN+U single point, 136 runs (spin-polarised): from 16 s (61 atoms, 2×2×2 k-mesh) to 14 min (61 atoms, 3×3×3 k-mesh, light settings) on 16 vCPUs, summing to 5.6 h.", "r²SCAN+U single point (122 atoms, 64 k-points, spin-polarised): 6.8 min on 32 vCPUs (AMD EPYC).", "r²SCAN+U search for the lowest filling of the orbitals, 3 runs (61 atoms, 4 k-points, spin-polarised, light settings): 7.5 to 19 min each on 16 vCPUs, summing to 40 min.", "r²SCAN+U search for the lowest filling of the orbitals (61 atoms, 4 k-points, spin-polarised, light settings): 2.2 min on one H100 GPU.", "r²SCAN+U search for the lowest filling of the orbitals (61 atoms, 4 k-points, spin-polarised, light settings): 5.4 min on 4 vCPUs (Intel Xeon Platinum 8488C).", "r²SCAN+U relaxation, 6 runs (spin-polarised): from 9 s (61 atoms, 48 k-points, 2 steps) to 31 s (122 atoms, 12 k-points, 11 steps) on one H100 GPU, summing to 99 s.", "r²SCAN+U relaxation, 22 runs (spin-polarised): from 2.0 min (61 atoms, 12 k-points, 9 steps) to 27 min (61 atoms, 3×3×3 k-mesh, 21 steps) on 16 vCPUs, summing to 2.8 h.", "r²SCAN+U single point, with its SCF unconverged, 7 runs (spin-polarised): from 9.7 min (61 atoms, 16 k-points) to 41 min (122 atoms, 16 k-points, light settings) on 16 vCPUs, summing to 2.4 h.", "r²SCAN+U single point, 4 runs (spin-polarised): from 2.8 min to 10 min (both of those: 61 atoms, 3×3×3 k-mesh, light settings) on one H100 GPU, summing to 26 min.", "r²SCAN+U single point, 12 runs (spin-polarised): from 1.8 min (61 atoms, 12 k-points) to 62 min (122 atoms, 16 k-points, light settings) on 16 vCPUs, summing to 3.4 h.", "r²SCAN+U single point, 15 runs (spin-polarised, light settings): from 2.6 min (61 atoms, 3×3×3 k-mesh) to 2.9 h (122 atoms, 16 k-points) on 32 vCPUs, summing to 7.5 h.", "r²SCAN+U search for the lowest filling of the orbitals, with its SCF unconverged (61 atoms, 4 k-points, spin-polarised, light settings): 12 min on 4 vCPUs (AMD EPYC 9R14).", "r²SCAN+U single point with band energies (61 atoms, 48 k-points, bands at 120 k-points, spin-polarised): 6.7 min on 16 vCPUs (AMD EPYC).", "r²SCAN+U single point with band energies (61 atoms, 48 k-points, bands at 46 k-points, spin-polarised): 11 s on one H100 GPU.", "Together these used 488 vCPU-hours and 35 min of an H100."]}}